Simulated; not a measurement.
{"formula": "Sr2Ca2Mg", "space_group": "I4/mmm", "property": "electric field gradients and quadrupole couplings", "method": {"name": "r²SCAN", "program": "dft", "known_error": "In our tests on 74 crystals, 83 quadrupole couplings of various elements lay typically 10% from the measured ones, and within 25% four times in five, though small ones can be far off."}, "notes": ["The gradients are for atoms at rest. Vzz is the tensor's principal value of largest size. A coupling is the size of eQVzz/h, for the isotope's tabulated quadrupole moment Q (Stone, IAEA, INDC(NDS)-0833, 2021)."], "caution": "Some of these results are doubtful; see the notes after them.", "values": {"sites": {"Sr": {"Vzz_1e21_V_per_m2": -0.47, "asymmetry": 0.0, "isotope": "87Sr", "quadrupole_coupling_size_MHz": 3.43, "highest_NQR_line_MHz": 0.572}, "Ca": {"Vzz_1e21_V_per_m2": 0.05, "asymmetry": 0.0, "isotope": "43Ca", "quadrupole_coupling_size_MHz": 0.049, "highest_NQR_line_MHz": 0.011}, "Mg": {"Vzz_1e21_V_per_m2": 0.09, "asymmetry": 0.0, "Vzz_axis": "along c", "isotope": "25Mg", "quadrupole_coupling_size_MHz": 0.45, "highest_NQR_line_MHz": 0.135}}}, "structure": {"cell": {"a": 4.169, "c": 24.983}, "sites": [["Sr", "4e", 0, 0, 0.4163], ["Ca", "4e", 0, 0, 0.1988], ["Mg", "2a", 0, 0, 0]], "relaxed_in": "r²SCAN", "starting_structure": "a calculated one from the Alexandria database"}, "ground_state": {"method": "r²SCAN", "program": "dft", "energy_above_hull_meV_per_atom": 40, "magnetic_order": "none"}, "notes_on_the_results": {"notes": ["At Mg, a coarser mesh of k-points changes the gradient by 8%.", "At Sr and Ca, a coarser mesh of k-points may change the gradient by up to a quarter, or by 0.04 × 10²¹ V/m² where it is small."]}, "run_times": {"this_property": ["r²SCAN single point with electric field gradients (5 atoms, 2,048 k-points): 8 s on 16 vCPUs (AMD EPYC).", "r²SCAN single point with electric field gradients (5 atoms, 1,125 k-points): 12 s on 4 vCPUs (AMD EPYC).", "Together these used 2.9 vCPU-minutes."]}}